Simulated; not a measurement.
{"formula": "AgCdGaTe3", "space_group": "Cm", "property": "surface energy and band edges", "of": {"face": "(0 0 1)", "terminations": ["half a plane of Ag, with Te at 1.47 Å beneath it as cut", "half a plane of Ag, with Te at 0.68 Å beneath it as cut"]}, "method": {"name": "r²SCAN+rVV10 on a slab", "program": "dft"}, "notes": ["The cut leaves half of one plane on each side, and a face that ends in a whole plane can have very different values.", "The cut breaks 6.1 Ag–Te (2.75 to 2.78 Å) and 3.0 Cd–Te (2.85 Å) bonds per nm², for the two new faces together.", "The slab's two sides differ, so its energy and stress are their means, and any pair of numbers is in the order of the terminations.", "The slab is bare and stoichiometric. A learned potential (PET-OMat) chose its cut.", "The values leave out spin–orbit coupling.", "The remaining notes are on the crystal's structure and ground state.", "The ground state's two gaps alone don't show whether spin–orbit coupling has inverted the bands.", "r²SCAN+rVV10 puts Cu's and Ag's filled d levels too high, so such a compound's gap is typically 0.6 to 1.1 eV too narrow, and can close.", "With spin–orbit coupling a gap in r²SCAN+rVV10 is usually too narrow, unless the bands are inverted, so it needn't be nearer the real one than the gap without."], "caution": "Some of these results are doubtful; see the notes after them.", "values": {"mean_surface_energy_J_per_m2": null, "ionisation_energy_eV": null, "electron_affinity_eV": null}, "structure": {"cell": {"a": 14.825, "b": 4.427, "c": 6.43, "beta": 115.76}, "sites": [["Ag", "2a", 0, 0, 0], ["Cd", "2a", 0.3273, 0, 0.3238], ["Ga", "2a", 0.6592, 0, 0.6402], ["Te", "2a", 0.1593, 0, 0.8831], ["Te", "2a", 0.5006, 0, 0.2534], ["Te", "2a", 0.8247, 0, 0.59]], "relaxed_in": "r²SCAN+rVV10", "starting_structure": "a calculated one, made by putting other elements into a structure from the Materials Project or the Crystallography Open Database and relaxing it with the learned potential PET-OMat", "slab": {"atoms": 48, "thickness_A": 23.2, "surface_cell": {"a": 7.74, "b": 8.85, "gamma": 106.6}}}, "ground_state": {"method": "r²SCAN+rVV10", "program": "dft", "energy_above_hull_meV_per_atom": 22, "magnetic_order": "none"}, "notes_on_the_results": {"notes": ["As cut, the slab seems to have an electric field inside, from a polar cut or from charge that passes between its sides, and it wasn't relaxed. Another termination of this face needn't have one. Such a field tilts a slab's levels, and makes its energy depend on its thickness. So its figures are unreliable, and none is given as a value."], "on_the_method": {"known_error": "None applies, since it gives no value."}}, "run_times": {"this_property": ["The learned potential PET-OMat, first guess at the structure, which DFT may not use (6 atoms): 9 s on 4 vCPUs (Intel Xeon).", "The learned potential PET-OMat, screening and relaxations of candidate slabs, 4 runs (at most 128 atoms): from 34 s (1 face) to 4.3 min (15 faces) on 16 vCPUs, summing to 6.8 min.", "r²SCAN+rVV10 relaxation in a fixed cell (30 atoms, 8 k-points, cell with vacuum, 6 steps): 3.4 min on 4 vCPUs (Intel Xeon 6975P-C).", "r²SCAN+rVV10 single point, 4 runs: from 22 s (6 atoms, 240 k-points) to 9.5 min (6 atoms, 1,170 k-points) on 4 vCPUs, summing to 11 min.", "r²SCAN+rVV10 relaxation in a fixed cell, 4 runs (cell with vacuum): from 24 s (18 atoms, 15 k-points, 5 steps) to 96 s (48 atoms, 8 k-points, 6 steps) on 16 vCPUs (AMD EPYC), summing to 3.8 min.", "r²SCAN+rVV10 single point, 14 runs: from 13 s (12 atoms, 96 k-points) to 3.1 min (48 atoms, 49 k-points, cell with vacuum) on 16 vCPUs (AMD EPYC), summing to 15 min.", "r²SCAN+rVV10 single point, 3 runs: from 25 s (6 atoms, 168 k-points) to 37 s (18 atoms, 15 k-points, cell with vacuum) on 4 vCPUs (AMD EPYC), summing to 93 s.", "r²SCAN+rVV10 single point with band energies, 2 runs (cell with vacuum): 2.2 min (48 atoms, 15 k-points, bands at 17 k-points) and 2.7 min (24 atoms, 91 k-points, bands at 32 k-points) on 16 vCPUs (AMD EPYC).", "r²SCAN+rVV10 single point with band energies, 2 runs (6 atoms, bands at 1 k-point): 9 s (72 k-points) and 16 s (135 k-points) on 4 vCPUs (AMD EPYC).", "HSE06 single point with band energies, 2 runs (6 atoms, 72 k-points): 18 s (bands at 1 k-point) and 24 s (bands at 5 k-points) on 16 vCPUs (AMD EPYC).", "HSE06 single point (6 atoms, 72 k-points): 50 s on 16 vCPUs (Intel Xeon).", "HSE06 single point, 2 runs (cell with vacuum): 83 s (18 atoms, 15 k-points) and 2.9 min (30 atoms, 6 k-points) on 16 vCPUs (AMD EPYC).", "Together these used 11 vCPU-hours.", "These runs were for 5 cuts of its faces together."]}}